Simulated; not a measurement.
{"formula": "Pd6Au2In", "space_group": "C2/m", "property": "plasma frequency and Fermi velocity", "method": {"name": "r²SCAN", "program": "The DFT code and BoltzTraP2 26.3.1", "known_error": "In our tests on 28 metals, its plasma frequencies missed the measured ones by 13% in the median and were mostly too high, most of all in the magnets Fe and FeSn, at 1.7 and 2.6 times the measured."}, "notes": ["BoltzTraP2 interpolated the bands from 8938 irreducible k-points. The sums over the Fermi surface are at 300 K, without spin–orbit coupling. The plasma frequency is Drude's, unscreened. All electrons are taken to have one mean free path λ, which isn't calculated. Correlations that make electrons heavier are left out."], "structure": {"cell": {"a": 8.713, "b": 4.082, "c": 8.372, "beta": 105.41}, "sites": [["Pd", "4i", 0.0054, 0, 0.3356], ["Pd", "4i", 0.3365, 0, 0.4442], ["Pd", "4i", 0.3384, 0, 0.1108], ["Au", "4i", 0.3243, 0, 0.7694], ["In", "2a", 0, 0, 0]], "relaxed_in": "r²SCAN", "starting_structure": "a calculated one from the Alexandria database"}, "values": {"plasma_frequency_eV": 4.24, "rms_fermi_velocity_1e5_m_per_s": 4.08, "resistivity_times_mean_free_path_1e-16_ohm_m2": 14.2, "lowest_plasma_frequency_eV": 3.8, "highest_plasma_frequency_eV": 4.75, "resistivity_times_mean_free_path_along_best_axis_1e-16_ohm_m2": 12.7, "resistivity_times_mean_free_path_along_worst_axis_1e-16_ohm_m2": 16.7}, "ground_state": {"method": "r²SCAN", "program": "dft", "energy_above_hull_meV_per_atom": 22, "magnetic_order": "none"}, "notes_on_the_results": {"notes": ["The plasma frequency is 4.75 eV at 14° from c, 4.12 along b and 3.80 at 14° from the normal to the bc plane, with a root mean square of 4.24. On their own k-mesh, these sums have 0.66 states per eV and atom at the Fermi level.", "The resistivity times λ is 12.7 × 10⁻¹⁶ Ω m² at 18° from [10−1], 13.7 along b and 16.7 at 15° from [101], with a harmonic mean of 14.2."]}, "run_times": {"this_property": ["r²SCAN single point with band energies, 20 runs (9 atoms, 300 k-points): from 14 s (bands at 164 k-points) to 33 s (bands at 993 k-points) on 16 vCPUs (AMD EPYC), summing to 7.4 min.", "BoltzTraP2, band interpolation and Boltzmann transport, 4 runs (9 atoms, 7 bands): from 10 s (164 irreducible k-points) to 59 s (2,921 irreducible k-points) on 4 vCPUs (AMD EPYC), summing to 96 s.", "BoltzTraP2, band interpolation and Boltzmann transport (9 atoms, 7 bands, 8,938 irreducible k-points): 7.7 min on 32 vCPUs (AMD EPYC).", "Together these used 6.2 vCPU-hours."]}}